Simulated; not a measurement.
{"series": "The hops that limit the travel of guests with a vacancy of Ga in zinc-blende GaSb, at the charge -4", "what_changes": "the guest", "about": "These values are gathered from the members' own records, and the series may have further members that aren't given here. A pair of members is compared in the methods that have both. The methods disagree on it if two put it in opposite orders, each by more than any stated margin, and it's otherwise too close to tell if one is within that margin. Signs are counted likewise. A percentage is null where the mean size is within the margin. Agreement between methods doesn't show that they're right.", "quantities": [{"quantity": "the migration volume, in Å³", "methods_and_checks": ["Plane-wave PAW DFT, from supercells' stresses, with each method on its own lattice. This kind missed its check against measurements. The main methods missed five measured migration volumes, all small, by 93% of their mean size on average. Only one was in a host with a gap, germanium, where r²SCAN has the right sign but over twice the size. No saddle's anisotropy was checked. A migration volume can depend on the supercell's size, mostly in oxides and Ge. In r²SCAN a larger supercell changed 13 of 77 migration volumes by over 10% and 0.5 Å³, with a median of 19% among those. Ten of them were among the 32 in oxides, and two among the five in Ge."], "members": [{"member": "Be on a site of Ga paired with a vacancy of Ga", "note": "The atom that moves most is Be. The guest and the vacancy have formal charges of one sign, so the pair may not stay together. In the search this pair lay above its separated parts at every Fermi level, so it isn't bound, and would last only while they can't move. The stress and the energies under pressure disagree on this volume.", "r²SCAN": -0.2, "HSE06": -0.7, "PBEsol": -1.6}, {"member": "Ca on a site of Ga paired with a vacancy of Ga", "note": "The atom that moves most is Ga. The guest and the vacancy have formal charges of one sign, so the pair may not stay together.", "r²SCAN": 6.1, "HSE06": 4.5, "PBEsol": 3.3}, {"member": "Zn on a site of Ga paired with a vacancy of Ga", "note": "The atom that moves most is Ga. The guest and the vacancy have formal charges of one sign, so the pair may not stay together. In the search this pair lay above its separated parts at every Fermi level, so it isn't bound, and would last only while they can't move.", "r²SCAN": 0.5, "HSE06": 0.0, "PBEsol": -0.3}], "agreement": {"margin": 0.7, "all methods": {"on_each_member's_sign": {"agree": 1, "disagree": 0, "too_close_to_tell": 2}, "on_each_pair's_order": {"agree": 2, "disagree": 0, "too_close_to_tell": 1}}, "HSE06 against r²SCAN": {"on_each_member's_sign": {"agree": 1, "disagree": 0, "too_close_to_tell": 2}, "on_each_pair's_order": {"agree": 2, "disagree": 0, "too_close_to_tell": 1}, "mean_difference": -0.867, "mean_absolute_difference_as_percent_of_the_mean_size": 38.2, "mean_absolute_difference_in_changes_between_members_as_percent_of_their_mean_size": 17.5}, "PBEsol against r²SCAN": {"on_each_member's_sign": {"agree": 1, "disagree": 0, "too_close_to_tell": 2}, "on_each_pair's_order": {"agree": 2, "disagree": 0, "too_close_to_tell": 1}, "mean_difference": -1.67, "mean_absolute_difference_as_percent_of_the_mean_size": 73.5, "mean_absolute_difference_in_changes_between_members_as_percent_of_their_mean_size": 31.7}}}]}